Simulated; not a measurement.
{"formula": "Ba12P6N", "space_group": "R-3", "property": "magnetic ground state among collinear orders", "method": {"name": "r²SCAN+rVV10", "program": "dft", "known_error": "On metals with no moment on V to Ni or in an f shell in our tests, it told rightly whether a magnet has a net moment or is an antiferromagnet in 4 of 7, gave moments to 7 of 18 that have no magnetic order, and made weak magnets' moments several times too large. Its competing phases and elements may have used any of our builds. Put on one zero, their energies agreed within 0.13 meV per atom in nine of ten, but about one magnetic run in fifty ended in another state."}, "notes": ["The moments are spins alone, and a site's is that within a sphere whose radius is about 0.4 of its atom's shortest bond.", "A label such as Ba1 counts that element's sites, in the structure's order.", "The polarisation is averaged over about 0.1 eV."], "caution": "Some of these results are doubtful; see the notes after them.", "values": {"magnetic_order": "ferromagnetic", "kind_of_order_is_decided_in_this_method": false, "net_moment_μB_per_formula_unit": 2.91, "magnetisation_T": 0.047, "site_moments_μB": {"Ba1": 0.06}, "spin_polarisation_at_fermi_level_percent": 75, "list_of_orders": [{"order": "parallel spins", "energy_meV_per_magnetic_atom": 0}, {"order": "no moments", "energy_meV_per_magnetic_atom": 18.4}]}, "structure": {"cell": {"a": 13.687, "c": 13.222}, "sites": [["Ba", "18f", 0.0366, 0.2186, 0.4048], ["Ba", "18f", 0.0478, 0.1973, 0.8928], ["P", "18f", 0.054, 0.2695, 0.6567], ["N", "3a", 0, 0, 0]], "relaxed_in": "r²SCAN+rVV10", "starting_structure": "a calculated one from the Alexandria database"}, "ground_state": {"method": "r²SCAN+rVV10", "program": "dft", "energy_above_hull_meV_per_atom": 69}, "notes_on_the_results": {"notes": ["By their coarse meshes of k-points, the list's energies can be several meV off.", "The magnetic order is undecided, since the lowest states are too close to rank with confidence. One of them has a net moment of 0.7 μB per formula unit, and the values are for another. DFT often gives a metal weak moments that the real one lacks, so this one's may not be real.", "This is the lowest state found from seven collinear starts. The list's distances and energies, per Ba, are from rougher runs with fewer k-points, on the structure relaxed from parallel spins. With the two compared states relaxed and with the full k-points, the best other state lies 11.5 meV per Ba higher. Most of the moment lies outside the spheres of the atoms that count as magnetic, so these energies aren't couplings between those atoms' spins.", "It isn't a half-metal: the minority spin has a gap of 1.17 eV, but the Fermi level lies 0.20 eV above it."]}}